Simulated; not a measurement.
{"step": "AlH2(acac)* → AlH2* + acac*", "abbreviations": {"acac": "acetylacetonate, C5H7O2"}, "face": "Mo(110)", "about": "Part of a network of reactions for the thermal atomic layer deposition of Mo on itself. The slab was cut from the crystal at rev-vdW-DF2's lattice (a = 3.149 Å), and is 6.7 Å thick, with its lowest 50% of atoms held. In rev-vdW-DF2's tests of this slab with Cl, CO and an adatom, a finer k-mesh than the energies' moved an energy of adsorption by up to 0.03 eV (1.5%), a wider cell (where the site was the same) by 0.02 eV (0.8%), and more held layers by 0.02 eV (0.9%), where the percentages are of those energies' mean size. ", "method": "Plane-wave PAW DFT in our DFT code. rev-vdW-DF2 made the structures and vibrations, from starts that learned potentials proposed, and r²SCAN+rVV10, optB88-vdW and RPBE are single points on those structures. optB88-vdW is close kin to rev-vdW-DF2, so their agreement shows little, and RPBE has no dispersion, so it binds large fragments too weakly. A star marks what is adsorbed. Each fragment is alone in its cell on a clean face, where a film that grows is crowded and rough. Energies are electronic, with no zero-point energy unless they say so. The slab is Mo64, with its lowest 32 atoms held, in a cell of 1.12 nm² by 25 Å, with a dipole correction. Its k-mesh is 2×2 shifted for structures and 3×3 for energies, which are extrapolated from a Gaussian smearing of 0.2 eV. Each energy had a search for lower electronic states. rev-vdW-DF2's also tested for a magnet, and the other methods have spin only where it found one. Wavenumbers are with the slab held still, so by the reduced mass the stretch of a bond to one of its atoms is too low, by up to about half where that atom is much the lighter. Reactants and products are each at their lowest found, and apart, from runs that aren't among those timed here. Free molecules and solids were relaxed in rev-vdW-DF2 too, in cells and meshes of their own, and each method has one cutoff for them and the slab. Atoms count as bonded within 1.22 times the sum of their covalent radii plus 0.1 Å, and hollows of different stacking aren't told apart.", "search": "The learned potential PET-MAD began 32 scans, and refined the lowest, which it also tried at 24 other places. Another learned potential climbed from 32 copies of the lowest tops. DFT tried 2 of the lowest paths, and a lower one may exist. Moves between sites and conformers are taken to be faster than the step. One calculator jumped between all these structures, which is the likely cause of any warning on its trajectory's energy.", "known_errors": ["Against 15 barriers of small molecules on Ru, Rh, Ir and NiAl, derived from measurements (three are those of functionals that match molecular beams, one of them RPBE), the mean absolute error was 0.41 eV (46% of the mean size) in rev-vdW-DF2, 0.50 (55%) in r²SCAN+rVV10, 0.35 (39%) in optB88-vdW and 0.16 (18%) in RPBE. On average rev-vdW-DF2 put the 7 from the gas 0.56 eV (77%) too low, the 5 splittings on the surface 0.29 eV (31%) too low and the 3 recombinations 0.28 eV (22%) too high. In rev-vdW-DF2, 29 differences between them of over 0.2 eV (0.87 on average) were 58% off, and 86% had the right sign. So rev-vdW-DF2 missed our pass mark (0.2 eV and 25%, with differences under 50% off and 85% right in sign). RPBE met it. Trends between faces are barely tested. No measured case had a halogen, a precursor or a large ligand, or was on Mo or a silicide.", "In all 26 whole reactions that were checked against tabulated enthalpies (of metal halides, carbonyls and RuO₄), all four methods put the way from the gaseous precursor to the film too far uphill, by a mean 1.6 to 1.9 eV a molecule (47% to 57% of the mean size). Their spread doesn't show this error, and how it's shared among the steps is unknown.", "A random 162 steps were searched again on PET-MAD alone, about three times as hard and from another seed. In rev-vdW-DF2 its top was over 0.1 eV lower (about 14% of a typical barrier) in 24, and that much higher in 11. Only 10 of the lower ones were converged saddles that lead to the products, and those were at most 0.5 eV lower.", "As a test of the program alone, VASP made r²SCAN+rVV10 single points on the same structures for 1099 steps of smaller fragments without spin. Its barriers differed from our DFT code's by a mean 0.004 eV (0.6% of their mean size), and by at most 0.03."], "outcome": "The top is a saddle that was converged on DFT's forces, with a negative curvature along its mode. DFT relaxations from its two sides gave the structures before and after it. Those could stop at 0.05 eV/Å, so either may be a shelf and no true minimum. It's the highest point of a path of several stages, not all of which DFT followed.", "top_above_the_reactants_eV": {"rev-vdW-DF2": 0.35, "r²SCAN+rVV10": 0.38, "optB88-vdW": 0.36, "RPBE": 0.27, "range": "0.11 eV, 32% of their mean size (0.03 eV without RPBE)"}, "top_above_the_free_molecule_eV": {"rev-vdW-DF2": -3.18, "r²SCAN+rVV10": -3.55, "optB88-vdW": -3.03, "RPBE": -1.17, "range": "2.38 eV, 87% of their mean size (0.52 eV without RPBE)", "signs": "agree"}, "reaction_energy_eV": {"rev-vdW-DF2": 0.16, "r²SCAN+rVV10": 0.17, "optB88-vdW": 0.17, "RPBE": 0.0, "range": "0.17 eV, 136% of their mean size (0.01 eV without RPBE)", "signs": "too near zero to tell"}, "rates": {"about": "By transition-state theory, at kT/h over the highest in free energy of the top and the two sides, with no tunnelling, diffusion or count of equivalent paths. Where two fragments meet, a constant is per site, and is to be multiplied by both coverages. The adsorbate's atoms vibrate harmonically on a rigid slab, with imaginary modes and those under 50 cm⁻¹ raised to that, which understates the entropy of what is loosely bound.", "°C": [200, 300, 400], "forward": {"rev-vdW-DF2_zero_point_change_to_the_top_eV": -0.02, "rev-vdW-DF2_prefactor_over_the_top_at_300_°C_per_s": "1.1e+13", "log10_rate_constant_per_s": {"rev-vdW-DF2": [9.5, 10.2, 10.6], "r²SCAN+rVV10": [9.2, 9.9, 10.4], "optB88-vdW": [9.4, 10.1, 10.6], "RPBE": [10.4, 10.9, 11.2], "range": [1.2, 1.0, 0.8], "range_without_RPBE": [0.3, 0.3, 0.2]}}, "backward": {"rev-vdW-DF2_zero_point_change_to_the_top_eV": 0.0, "rev-vdW-DF2_prefactor_over_the_top_at_300_°C_per_s": "1.2e+12", "log10_rate_constant_per_s": {"rev-vdW-DF2": [10.1, 10.4, 10.7], "r²SCAN+rVV10": [9.9, 10.3, 10.5], "optB88-vdW": [10.1, 10.4, 10.7], "RPBE": [9.3, 9.7, 10.1], "range": [0.8, 0.7, 0.6], "range_without_RPBE": [0.2, 0.1, 0.2]}}, "from_the_gas": {"about": "Of an ideal gas that is trapped at every collision, and then either leaves or takes this step, on 15 sites a nm².", "collisions_per_site_and_s_at_10_Pa": [7100.0, 6500.0, 6000.0], "log10_chance_per_collision": {"rev-vdW-DF2": [0.0, 0.0, 0.0], "r²SCAN+rVV10": [0.0, 0.0, 0.0], "optB88-vdW": [0.0, 0.0, 0.0], "RPBE": [0.0, 0.0, 0.0], "range": [0.0, 0.0, 0.0], "range_without_RPBE": [0.0, 0.0, 0.0]}}}, "in_rev-vdW-DF2": {"apart": {"AlH2(acac)*": "Al to 3 Mo; C to 1 Mo (×2); O to 2 Mo (×2); C to 2 Mo; H to 1 Mo", "AlH2*": "Al to 4 Mo; H to 1 Mo", "acac*": "C to 1 Mo (×2); O to 2 Mo (×2); C to 2 Mo"}, "along_the_path": {"before": {"eV_against_the_top_on_the_structures_mesh": -0.34, "parting_Al1–O7_Å": 1.92, "bonded": "Al to 3 Mo; C to 1 Mo (×2); O to 2 Mo (×2); C to 2 Mo; H to 1 Mo"}, "top": {"eV_against_the_top_on_the_structures_mesh": 0.0, "parting_Al1–O7_Å": 2.98, "bonded": "Al to 3 Mo; C to 1 Mo (×2); O to 2 Mo (×2); C to 2 Mo; H to 1 Mo"}, "after": {"eV_against_the_top_on_the_structures_mesh": -0.12, "parting_Al1–O7_Å": 3.96, "bonded": "Al to 3 Mo; C to 1 Mo (×2); O to 2 Mo; C to 2 Mo; O to 3 Mo; H to 1 Mo"}}, "at_the_top": {"bonds_to_the_slab_Å": {"Al1–Mo(s)": [2.61, 2.62, 3.3], "C6–Mo(s)": [2.24], "O7–Mo(s)": [2.11, 2.18], "C8–Mo(s)": [2.46, 2.56], "C10–Mo(s)": [2.19], "O15–Mo(s)": [2.11, 2.16], "H17–Mo(s)": [1.83]}, "own_bonds_Å": {"C2–C6": 1.51, "C6–O7": 1.42, "C6–C8": 1.46, "C8–C10": 1.46, "C10–C11": 1.5, "C10–O15": 1.41, "Al1–H16": 1.59, "Al1–H17": 1.81}, "bader_charge_e": -1.5, "bader_charges_e": {"Al1": 1.44, "C2": 0.04, "C6": 0.27, "O7": -1.08, "C8": -0.21, "C10": 0.29, "C11": 0.04, "O15": -1.09}, "work_function_eV": {"clean": 4.84, "with_it": 4.32}, "d_band_centre_of_the_bonded_atoms_when_clean_eV": -0.21, "largest_move_of_a_slab_atom_Å": 0.17, "wavenumbers_cm-1": "69i 76 105 137 142 147 180 217 232 247 254 267 298 368 371 396 403 427 458 461 501 544 630 774 783 859 909 975 977 999 1012 1050 1121 1181 1215 1346 1351 1374 1399 1415 1424 1429 1470 1849 2888 2902 2940 2970 3014 3023 3043", "structure_Å": "Al1 0.00 0.00 2.20; C2 4.01 1.76 3.23; H3 3.26 2.52 2.96; H4 4.96 2.27 3.43; H5 3.68 1.25 4.15; C6 4.17 0.77 2.10; O7 2.94 0.19 1.71; C8 5.30 -0.16 2.18; H9 6.14 0.24 2.75; C10 5.33 -1.62 2.14; C11 6.04 -2.42 3.20; H12 6.25 -3.44 2.84; H13 7.00 -1.95 3.46; H14 5.42 -2.49 4.11; O15 4.21 -2.27 1.58; H16 -0.04 0.09 3.79; H17 0.78 -1.59 1.80; Mo(s) 0.42 -1.36 0.02; Mo(s) -0.45 1.34 -0.01; Mo(s) 2.17 1.28 0.08; Mo(s) 5.02 1.30 0.09; Mo(s) 3.09 -1.27 0.10; Mo(s) 6.03 -1.25 0.10; Mo(s) 4.13 -3.83 0.09"}}, "notes": ["No barrier was sought between the gas and its adsorbed state."], "run_times": ["a search for a fragment's poses with the learned potential PET-MAD (81 atoms): 618 s on 16 vCPUs (AMD EPYC).", "a search for a step's saddles with the learned potential PET-MAD (81 atoms): 1,706 s on 16 vCPUs (AMD EPYC).", "rev-vdW-DF2 search for a saddle and its ends in our DFT code, with the learned potential PET-MAD choosing the steps (81 atoms): 803 s on 16 vCPUs (Intel Xeon).", "rev-vdW-DF2 relaxation of a slab in our DFT code (64 atoms): 29 s on 16 vCPUs (AMD EPYC).", "rev-vdW-DF2 single point on a slab in our DFT code, with a search for lower electronic states, 3 runs (64 to 81 atoms): 20 to 497 s each on 16 vCPUs (AMD EPYC, Intel Xeon).", "r²SCAN+rVV10 single point on a slab in our DFT code, with a search for lower electronic states, 2 runs (64 to 81 atoms): 149 to 166 s each on 16 vCPUs (AMD EPYC).", "optB88-vdW single point on a slab in our DFT code, with a search for lower electronic states, 2 runs (64 to 81 atoms): 41 to 69 s each on 16 vCPUs (AMD EPYC).", "RPBE single point on a slab in our DFT code, with a search for lower electronic states, 2 runs (64 to 81 atoms): 42 to 45 s each on 16 vCPUs (AMD EPYC).", "searches for saddles and their ends with a learned potential, and not DFT (81 atoms): 21 s on one shared H100.", "rev-vdW-DF2 force constants of an adsorbate by finite differences in our DFT code, 3 runs (81 atoms): 581 to 653 s each on 16 vCPUs (AMD EPYC, Intel Xeon)."]}